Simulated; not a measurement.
{"formula": "NiN2Se2", "space_group": "C2/m", "property": "band gap", "method": {"name": "HSE06, without phonons or spin–orbit coupling, but for the values that name the coupling", "program": "dft", "known_error": "In our tests on eight compounds of Cr, Fe, Co or Ni without moments, HSE06's gap was always wider than the measured one, by 0.5 to 2.3 eV, about as much as it lay above plain r²SCAN's."}, "notes": ["HSE06's band edges were sought on its k-mesh, at points where the ground state's bands lie at or near their edges, and where its own levels pointed to a narrower gap. So a place that symmetry doesn't fix is usually taken from those bands, and is only rough.", "The change that spin–orbit coupling makes to the gap is from HSE06 made self-consistent with it.", "Coordinates of k are in the reciprocal axes of the conventional cell."], "values": {"band_gap_eV": 0.49, "gap_type": "indirect", "valence_top_at": "Γ", "conduction_bottom_at": "near k = (0, 0.51, 0.46)", "least_direct_gap_eV": 1.16, "least_direct_gap_at": "near k = (0.2, 0.2, −0.47)", "band_gap_with_spin_orbit_eV": 0.3, "least_direct_gap_with_spin_orbit_eV": 1.12}, "structure": {"cell": {"a": 6.052, "b": 3.483, "c": 9.513, "beta": 96.34}, "sites": [["Ni", "2a", 0, 0, 0], ["N", "4i", 0.0442, 0, 0.4528], ["Se", "4i", 0.3559, 0, 0.1322]], "relaxed_in": "r²SCAN+rVV10", "starting_structure": "a calculated one from the Alexandria database"}, "ground_state": {"method": "r²SCAN+rVV10", "program": "dft", "energy_above_hull_meV_per_atom": 43, "band_gap_eV": 0.17, "magnetic_order": "none"}, "run_times": {"this_property": ["HSE06 single point with band energies (5 atoms, 192 k-points, bands at 7 k-points): 20 s on 16 vCPUs (AMD EPYC).", "HSE06 single point (5 atoms, 192 k-points): 40 s on 16 vCPUs (AMD EPYC).", "r²SCAN+SOC single point with band energies (5 atoms, 120 k-points, with a search for the band edges over many further k-points): 9 s on 16 vCPUs (AMD EPYC).", "HSE06+SOC single point with band energies (5 atoms, 192 k-points, bands at 3 k-points): 2.7 min on 16 vCPUs (AMD EPYC).", "r²SCAN single point, 2 runs (5 atoms): 7 s (98 k-points) and 13 s (432 k-points) on 4 vCPUs (AMD EPYC).", "r²SCAN single point with band energies, 3 runs (5 atoms, 225 k-points): from 8 s (bands at 45 k-points) to 17 s (bands at 339 k-points) on 4 vCPUs (AMD EPYC), summing to 34 s.", "Together these used 65 vCPU-minutes."]}}